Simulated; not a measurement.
{"formula": "Mo2As3", "space_group": "C2/m", "property": "surface energy and work function", "of": {"face": "(2 0 -1)", "terminations": ["As, with As at 1.38 Å and Mo at 1.47 Å beneath it as cut", "As, with Mo at 0.11 Å and Mo at 1.76 Å beneath it as cut"]}, "method": {"name": "r²SCAN on a slab", "program": "dft", "known_error": "In our r²SCAN tests, work functions were 0.2 eV too low on average and up to 0.7 (37 faces of 16 crystals), and five elements' mean surface energies within 21% of measurement; compounds' are untested."}, "notes": ["The surface stress is rough: in our test on one face of a metal, it went from 0.8 to 1.9 N/m with the mesh and the thickness.", "The cut breaks 15.2 Mo–As (2.57 to 2.60 Å) and 3.8 Mo–Mo (3.28 Å) bonds per nm², for the two new faces together.", "The slab's two sides differ, so its energy and stress are their means, and any pair of numbers is in the order of the terminations.", "The slab is bare and stoichiometric. A learned potential (PET-OMat) chose its cut and starting positions, from which r²SCAN relaxed it, with its middle held. A reconstruction may have been missed, and no other thickness was tried."], "values": {"mean_surface_energy_J_per_m2": 1.44, "work_function_eV": [5.33, 3.92], "mean_tensile_surface_stress_averaged_over_directions_N_per_m": 1.5, "outer_atoms_move_out_from_slab_middle_A": [{"As": -0.06}, {"As": 0.14}]}, "structure": {"cell": {"a": 13.416, "b": 3.273, "c": 9.668, "beta": 124.75}, "sites": [["Mo", "4i", 0.1493, 0, 0.3657], ["Mo", "4i", 0.2517, 0, 0.128], ["As", "4i", 0.0869, 0, 0.8151], ["As", "4i", 0.3709, 0, 0.4532], ["As", "4i", 0.3953, 0, 0.8709]], "relaxed_in": "r²SCAN", "starting_structure": "a calculated one from the Materials Project", "slab": {"atoms": 20, "thickness_A": 13.3, "surface_cell": {"a": 3.27, "b": 8.2, "gamma": 78.5}}}, "ground_state": {"method": "r²SCAN", "program": "dft", "energy_above_hull_meV_per_atom": 0, "magnetic_order": "none"}, "notes_on_the_results": {"notes": ["Another cut of this face gives 1.49 J/m², as the mean of its two sides."]}, "run_times": {"this_property": ["The learned potential PET-OMat, first guess at the structure, which DFT may not use (10 atoms): 8 s on 4 vCPUs (AMD EPYC).", "The learned potential PET-OMat, screening and relaxations of candidate slabs, 3 runs (at most 112 atoms): from 36 s (1 face) to 3.7 min (15 faces) on 16 vCPUs, summing to 5.3 min.", "r²SCAN relaxation in a fixed cell (30 atoms, 44 k-points, cell with vacuum, 6 steps): 2.0 min on 4 vCPUs (AMD EPYC 9R45).", "r²SCAN relaxation in a fixed cell, 3 runs (cell with vacuum): from 38 s (20 atoms, 66 k-points, 6 steps) to 2.4 min (40 atoms, 30 k-points, 7 steps) on 16 vCPUs (Intel Xeon), summing to 4.5 min.", "r²SCAN single point, 3 runs: from 2.4 min (30 atoms, 102 k-points, cell with vacuum) to 4.2 min (10 atoms, 1,224 k-points) on 4 vCPUs (Intel Xeon), summing to 10 min.", "r²SCAN single point, 5 runs: from 44 s (10 atoms, 1,190 k-points) to 4.4 min (40 atoms, 63 k-points, cell with vacuum) on 16 vCPUs (Intel Xeon), summing to 8.0 min.", "Together these used 5.6 vCPU-hours.", "These runs were for 4 cuts of its faces together."]}}